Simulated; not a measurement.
{"formula": "C8H4Br2O2", "space_group": "C2/c", "property": "electric field gradients and quadrupole couplings", "method": {"name": "r²SCAN+rVV10", "program": "dft", "known_error": "In our tests on 74 crystals, 83 quadrupole couplings of various elements lay typically 10% from the measured ones, and within 25% four times in five, though small ones can be far off."}, "notes": ["The gradients are for atoms at rest. Vzz is the tensor's principal value of largest size. A coupling is the size of eQVzz/h, for the isotope's tabulated quadrupole moment Q (Stone, IAEA, INDC(NDS)-0833, 2021). A site's number counts its element's sites in the structure's order.", "Our tests had no ²H. Where water or a CH₃, NH₃ or NH₄ group turns, a measured coupling is an average, and can be far smaller.", "The remaining notes are on the crystal's structure and ground state.", "In a crystal of molecules, the gap in r²SCAN+rVV10 was typically 35 to 45% narrower than by G₀W₀ in our tests."], "caution": "Some of these results are doubtful; see the notes after them.", "structure": {"cell": {"a": 17.2, "b": 3.794, "c": 13.747, "beta": 115.36}, "sites": [["C", "8f", 0.009, 0.223, 0.3897], ["C", "8f", 0.0283, 0.3187, 0.307], ["C", "8f", 0.1165, 0.4304, 0.3587], ["C", "8f", 0.1436, 0.3963, 0.4665], ["H", "8f", 0.0482, 0.1177, 0.1075], ["H", "8f", 0.2031, 0.4525, 0.5353], ["O", "8f", 0.0779, 0.2686, 0.4862], ["Br", "8f", 0.1825, 0.3945, 0.7909]], "relaxed_in": "r²SCAN+rVV10", "starting_structure": "a measured one from the Crystallography Open Database"}, "values": {"sites": {"C1": {"Vzz_1e21_V_per_m2": 3.18, "asymmetry": 0.98}, "C2": {"Vzz_1e21_V_per_m2": -1.02, "asymmetry": 0.76}, "C3": {"Vzz_1e21_V_per_m2": 2.89, "asymmetry": 0.59}, "C4": {"Vzz_1e21_V_per_m2": 3.28, "asymmetry": 0.73}, "H1": {"Vzz_1e21_V_per_m2": 2.92, "asymmetry": 0.12, "isotope": "2H", "quadrupole_coupling_size_MHz": 0.202, "highest_NQR_line_MHz": 0.158}, "H2": {"Vzz_1e21_V_per_m2": 2.93, "asymmetry": 0.13, "isotope": "2H", "quadrupole_coupling_size_MHz": 0.202, "highest_NQR_line_MHz": 0.158}, "O": {"Vzz_1e21_V_per_m2": 13.4, "asymmetry": 0.1, "isotope": "17O", "quadrupole_coupling_size_MHz": 8.29, "highest_NQR_line_MHz": 2.48}, "Br": {"Vzz_1e21_V_per_m2": 77.8, "asymmetry": 0.04, "Vzz_axis": "towards a neighbouring C", "isotope": "79Br", "quadrupole_coupling_size_MHz": 580, "highest_NQR_line_MHz": 290}}}, "ground_state": {"method": "r²SCAN+rVV10", "program": "dft", "energy_above_hull_meV_per_atom": 384, "magnetic_order": "none"}, "notes_on_the_results": {"notes": ["Among the atoms of Br, Vzz lies along 2 different directions.", "By Löwdin's projections, Br's p orbital along the axis of Vzz holds 1.18 electrons, and the two across it 1.94 each on average. These counts move charge from anions to cations, so they compare only between sites with like neighbours, and to about 0.03 electron. In our tests such counts followed large changes of a gradient, but not always those of about 10%.", "Where the asymmetry is near 1, Vzz's sign and axis say little."]}, "run_times": {"this_property": ["r²SCAN+rVV10 single point with electric field gradients (32 atoms, 120 k-points): 14 s on 16 vCPUs (AMD EPYC).", "r²SCAN+rVV10 single point (32 atoms, 120 k-points): 18 s on 16 vCPUs (AMD EPYC).", "Together these used 8.5 vCPU-minutes."]}}